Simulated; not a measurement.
{"stack_from_the_bottom_up": "Ir(111) | 6 atomic planes of TiN(001) | Ir(111)", "subject": "The electrical resistance and the adhesion of a thin crystalline layer between two conductors, as at the floor of a via in a chip's wiring.", "series": ["Conductors on both sides of 6 atomic planes of TiN(001) (what changes is the conductor, and with it the match of the lattices)", "Films of TiN(001) between two crystals of Ir(111) (what changes is the film's thickness)"], "method": {"structure": "Plane-wave PAW r²SCAN in our DFT code, at 0 K, with a smooth cutoff centred on 570 eV and no spin–orbit coupling. The slab has 292 atoms and 101 Å², with vacuum beyond it and a dipole correction. Its crystals share one plane lattice, at which each bulk was relaxed along the normal. Each lead's outer planes keep that bulk's spacing, and the upper ones move as one block. The rest was relaxed with 8 k-points in the plane and 0.2 eV of Gaussian smearing, without spin.", "search": "The learned potentials PET-MAD-XS and PET-MAD proposed forms, in 540 relaxations and short anneals. Those varied each crystal's translation and twin, and the number of each lead's atoms at its face (by whole formula units), which come from or go to its bulk. 2 of 2 independent searches ended within 0.01 J/m² of PET-MAD's lowest. r²SCAN relaxed 6 forms, and the lowest that kept both leads' crystals whole is given. The faces, their terminations and orientation, and the repeat were chosen, and not searched. The interfaces were kept sharp, so mixing and reaction weren't tried.", "resistance": "Landauer transmission at zero bias between two semi-infinite perfect crystals, from plane-wave PAW DFT in our DFT code, in r²SCAN, PBEsol and LAK (the meta-GGA of Lebeda, Aschebrock and Kümmel), all on one structure. The junction's potential comes from a slab of 452 atoms, with about 15 Å or more of each crystal, k-points that span 38 Å or more, a Gaussian smearing of 0.1 eV and no search for lower electronic states. Each crystal's potential comes from a bulk run of its own. The plane waves fade out smoothly around 570 eV in r²SCAN, 480 eV in PBEsol and 570 eV in LAK. The conductance per area, G, is averaged over the electrons' energies at 300 K, with the atoms at rest, and is summed over 52 inequivalent k-points in r²SCAN, on a fixed mesh of 10×10. With G₁ and G₂ the perfect crystals' ballistic conductances, the specific resistance is 1/G − (1/G₁ + 1/G₂)/2, a formula that takes the arriving electrons' directions to be randomised. 1 fΩ m² is 10⁻¹⁵ Ω m².", "adhesion": "The work of adhesion parts two materials. A bare lead is left with a perfect, pure face, for which any atoms come from or go to its bulk, and a film stays on its other side. The stack has the same layers from both ends, so only its upper side was parted. Each half keeps the stack's plane lattice, and was shaken and relaxed by r²SCAN, with no search for reconstructions. The energies are single points with 18 k-points and 0.15 eV of smearing, extrapolated to none, each with a search for lower electronic states, which tries other magnetic orders in r²SCAN only. PBEsol and RPBE use r²SCAN's structures, scaled evenly to their own mean volume of the two leads."}, "checks_and_errors": {"resistance": "This method missed its lab check. On sharp joins of 27 pairs of elemental metals, the main method differed from the resistances measured in cold, mostly sputtered multilayers by a factor of 1.8 on average, with 16 too high, and several off by over threefold. A magnet counted by a quarter of the sum of its two spins' resistances. Without the 4 pairs that mix most in those samples the mean factor was 1.6. Where two pairs' measurements differ by over 75%, it ordered them rightly 83% of the time. Through a layer of h-BN it was many orders of magnitude under the one measurement, whose transferred sheet may not have been in clean contact. We found no usable measurement for a conducting liner, a residue or a compound's join. As a second code, SIESTA with TBtrans repeated 88 of our smaller junctions in PBEsol, on the same structures and by the same formula. Of those, 53 had a liner or residue, and 81 were drawn at random. It gave no result on 2 more. It hadn't finished 2 more. Our DFT code's whole resistance differed from SIESTA's by a median 1.9%, and by at most 17%.", "adhesion": "Works of adhesion missed our lab check, on 12 similar pairs, nearly all with Cu. Clean cells at 0 K differed from the measurements, most of which were made hot, by 99% of their size on average (10 too high).", "our_tests_of_these_stacks": "In 12 stacks, longer leads with refined k-points moved the resistance by under 4%, but by 9% through graphene. In eight, denser k-points moved the work by under 1%. Relaxing 4 Å more of each lead moved the work by up to 3%, and the resistance by up to 4% in six joins and by 5, 9 and 21% through three crystalline films. In 11 such stacks drawn at random, a search of twice the effort from another seed found a form over 0.01 J/m² lower once, by 0.08 J/m². The match matters more: Mo(001) | TiN(001) | Mo(001) had about three times the resistance and twice the adhesion with Mo[100] along TiN[110], atom for atom, as with their cube axes aligned, at 8:9 cells.", "limits": "The film has no vacancies or grain boundaries, and its atoms are at rest, so it lacks a real film's own resistivity, and its resistance needn't rise with its thickness. A real liner is often amorphous, off its formula or oxidised. A small repeat has no widely spaced misfit dislocations, and fixes the crystals' orientation and strain."}, "layers_in_r²SCAN": {"lower Ir": {"crystal": "fcc", "surface_cells": 16, "principal_strains_in_the_plane_percent": [-0.1, -1.2], "strain_along_the_normal_percent": 0.3}, "TiN": {"crystal": "rock salt", "surface_cells": 11, "principal_strains_in_the_plane_percent": [2.4, 0.2], "height_from_its_lowest_atom_to_its_highest_A": 11.15, "mean_and_largest_distance_of_an_atom_from_its_crystal's_site_A": [0.08, 0.31], "least_angle_between_its_closest_rows_of_metal_atoms_and_those_of_the_crystal_below_deg": 4}, "upper Ir": {"crystal": "fcc", "surface_cells": 16, "principal_strains_in_the_plane_percent": [-0.1, -1.2], "strain_along_the_normal_percent": 0.3, "least_angle_between_its_closest_rows_of_metal_atoms_and_those_of_the_crystal_below_deg": 4, "orientation": "the lower lead's, turned by 180° about the normal"}, "atoms_added_to_the_lower_and_the_upper_lead's_perfect_face": [0, 0]}, "resistance": {"by_method": {"r²SCAN": {"specific_resistance_fOhm_m2": 6.82, "conductance_per_fOhm_m2": 0.1362, "perfect_crystal's_ballistic_conductance_per_fOhm_m2": 1.9, "percent_of_channels_reflected": 92.8, "change_in_the_resistance_on_every_other_k_point_percent": 2.8}, "PBEsol": {"specific_resistance_fOhm_m2": 6.19, "conductance_per_fOhm_m2": 0.1491, "perfect_crystal's_ballistic_conductance_per_fOhm_m2": 1.93, "percent_of_channels_reflected": 92.3, "change_in_the_resistance_on_every_other_k_point_percent": 3.5}, "LAK": {"specific_resistance_fOhm_m2": 7.25, "conductance_per_fOhm_m2": 0.1285, "perfect_crystal's_ballistic_conductance_per_fOhm_m2": 1.87, "percent_of_channels_reflected": 93.1, "change_in_the_resistance_on_every_other_k_point_percent": 3.5}, "PBEsol+SOC": {"no_result": "It ran out of memory."}}, "range_across_methods_as_percent_of_their_mean": 15.6, "what_it_adds_to_a_via_of_10_by_10_nm_in_r²SCAN_ohm": 68.2}, "adhesion": {"TiN | upper Ir": {"work_of_adhesion_J_m2": {"r²SCAN": 2.33, "PBEsol": 2.23, "RPBE": 1.54}, "work_functions_of_the_parted_faces_in_r²SCAN_eV": {"lower half": 2.8, "upper half": 5.58}}}, "with_copper_for_comparison": {"Cu(111) | 6 atomic planes of TiN(001) | Cu(111)": {"specific_resistance_fOhm_m2": {"r²SCAN": 2.37, "PBEsol": 2.34, "LAK": 2.36}, "work_of_adhesion_J_m2": {"r²SCAN": 1.31, "PBEsol": 1.42, "RPBE": 0.71}}}, "bonds_and_charges_in_r²SCAN": {"lower Ir | TiN": {"spacing_of_the_two_first_layers_A": 2.42, "their_ranges_of_heights_A": [0.43, 0.48], "pairs_of_the_two_materials": {"Ir-N": {"shortest_A": 2.14, "within_2.54_A": {"per_nm2": 4.0, "mean_A": 2.19}}, "Ir-Ti": {"shortest_A": 2.51, "within_3.43_A": {"per_nm2": 35.6, "mean_A": 2.85}}}, "atoms_at_the_interface": {"lower Ir": {"Ir": {"atoms": 16, "mean_bader_charge_e": -0.25}}, "TiN": {"Ti": {"atoms": 11, "mean_bader_charge_e": 1.84}, "N": {"atoms": 11, "mean_bader_charge_e": -1.62}}}}, "TiN | upper Ir": {"spacing_of_the_two_first_layers_A": 2.42, "their_ranges_of_heights_A": [0.47, 0.43], "pairs_of_the_two_materials": {"N-Ir": {"shortest_A": 2.14, "within_2.54_A": {"per_nm2": 4.0, "mean_A": 2.19}}, "Ti-Ir": {"shortest_A": 2.51, "within_3.43_A": {"per_nm2": 35.6, "mean_A": 2.85}}}, "atoms_at_the_interface": {"TiN": {"Ti": {"atoms": 11, "mean_bader_charge_e": 1.84}, "N": {"atoms": 11, "mean_bader_charge_e": -1.62}}, "upper Ir": {"Ir": {"atoms": 16, "mean_bader_charge_e": -0.25}}}}, "the leads' deeper relaxed planes": {"lower Ir": {"Ir": {"atoms": 32, "mean_bader_charge_e": 0.01}}, "upper Ir": {"Ir": {"atoms": 32, "mean_bader_charge_e": 0.01}}}, "net_bader_charge_e_per_nm2": {"lower Ir": -3.8, "TiN": 7.5, "upper Ir": -3.8}}, "structure": {"about": "The relaxed slab. Its first 32 atoms and its next 32 are perfect crystal, which the lower and the upper lead continue.", "cell_A": [[9.6897, 0.0, 0.0], [2.9572, 10.4357, 0.0], [0.0, 0.0, 47.0]], "atoms_A": [["Ir", 4.454, 4.363, 8.727], ["Ir", 7.061, 5.015, 8.727], ["Ir", 9.669, 5.667, 8.727], ["Ir", 2.586, 6.319, 8.727], ["Ir", 5.193, 6.972, 8.727], ["Ir", 7.801, 7.624, 8.727], ["Ir", 10.408, 8.276, 8.727], ["Ir", 3.325, 8.928, 8.727], ["Ir", 5.933, 9.581, 8.727], ["Ir", 8.54, 10.233, 8.727], ["Ir", 8.19, 0.449, 8.727], ["Ir", 1.107, 1.102, 8.727], ["Ir", 3.715, 1.754, 8.727], ["Ir", 6.322, 2.406, 8.727], ["Ir", 8.929, 3.058, 8.727], ["Ir", 1.847, 3.71, 8.727], ["Ir", 5.568, 5.453, 6.5], ["Ir", 8.175, 6.106, 6.5], ["Ir", 10.782, 6.758, 6.5], ["Ir", 3.7, 7.41, 6.5], ["Ir", 6.307, 8.062, 6.5], ["Ir", 8.914, 8.715, 6.5], ["Ir", 11.521, 9.367, 6.5], ["Ir", 4.439, 10.019, 6.5], ["Ir", 4.089, 0.236, 6.5], ["Ir", 6.696, 0.888, 6.5], ["Ir", 9.303, 1.54, 6.5], ["Ir", 2.221, 2.192, 6.5], ["Ir", 4.828, 2.844, 6.5], ["Ir", 7.435, 3.497, 6.5], ["Ir", 10.043, 4.149, 6.5], ["Ir", 2.96, 4.801, 6.5], ["Ir", 10.822, 5.851, 37.639], ["Ir", 8.215, 5.198, 37.639], ["Ir", 5.607, 4.546, 37.639], ["Ir", 3.0, 3.894, 37.639], ["Ir", 10.083, 3.242, 37.639], ["Ir", 7.475, 2.589, 37.639], ["Ir", 4.868, 1.937, 37.639], ["Ir", 2.261, 1.285, 37.639], ["Ir", 9.343, 0.633, 37.639], ["Ir", 9.693, 10.416, 37.639], ["Ir", 7.086, 9.764, 37.639], ["Ir", 4.479, 9.112, 37.639], ["Ir", 11.561, 8.46, 37.639], ["Ir", 8.954, 7.807, 37.639], ["Ir", 6.347, 7.155, 37.639], ["Ir", 3.739, 6.503, 37.639], ["Ir", 2.246, 6.941, 39.866], ["Ir", 9.328, 6.289, 39.866], ["Ir", 6.721, 5.637, 39.866], ["Ir", 4.114, 4.985, 39.866], ["Ir", 1.506, 4.332, 39.866], ["Ir", 8.589, 3.68, 39.866], ["Ir", 5.982, 3.028, 39.866], ["Ir", 3.374, 2.376, 39.866], ["Ir", 0.767, 1.723, 39.866], ["Ir", 7.85, 1.071, 39.866], ["Ir", 5.242, 0.419, 39.866], ["Ir", 5.592, 10.202, 39.866], ["Ir", 2.985, 9.55, 39.866], ["Ir", 10.067, 8.898, 39.866], ["Ir", 7.46, 8.246, 39.866], ["Ir", 4.853, 7.594, 39.866], ["Ir", 1.112, 1.121, 15.318], ["Ir", 3.717, 1.791, 15.315], ["Ir", 6.308, 2.383, 15.315], ["Ir", 8.924, 3.014, 15.344], ["Ir", 1.848, 3.686, 15.359], ["Ir", 4.45, 4.355, 15.382], ["Ir", 7.019, 4.98, 15.68], ["Ir", 9.639, 5.688, 15.736], ["Ir", 2.589, 6.356, 15.744], ["Ir", 5.209, 7.057, 15.69], ["Ir", 7.782, 7.671, 15.369], ["Ir", 10.391, 8.336, 15.355], ["Ir", 3.322, 9.009, 15.352], ["Ir", 5.941, 9.638, 15.326], ["Ir", 8.532, 10.209, 15.326], ["Ir", 8.183, 0.433, 15.319], ["Ir", 2.243, 2.185, 13.096], ["Ir", 4.858, 2.834, 13.102], ["Ir", 7.456, 3.489, 13.146], ["Ir", 10.046, 4.146, 13.17], ["Ir", 2.961, 4.8, 13.187], ["Ir", 5.572, 5.444, 13.235], ["Ir", 8.174, 6.066, 13.283], ["Ir", 10.789, 6.721, 13.279], ["Ir", 3.716, 7.387, 13.274], ["Ir", 6.31, 8.05, 13.164], ["Ir", 8.922, 8.695, 13.123], ["Ir", 11.525, 9.351, 13.116], ["Ir", 4.434, 10.01, 13.107], ["Ir", 4.085, 0.229, 13.098], ["Ir", 6.697, 0.869, 13.094], ["Ir", 9.315, 1.524, 13.093], ["Ir", 3.347, 3.294, 10.929], ["Ir", 5.954, 3.945, 10.935], ["Ir", 8.558, 4.596, 10.942], ["Ir", 11.163, 5.242, 10.95], ["Ir", 4.08, 5.889, 10.965], ["Ir", 6.682, 6.526, 10.969], ["Ir", 9.293, 7.173, 10.965], ["Ir", 2.215, 7.821, 10.962], ["Ir", 4.817, 8.473, 10.946], ["Ir", 7.422, 9.125, 10.922], ["Ir", 10.032, 9.782, 10.907], ["Ir", 9.68, 0.002, 10.9], ["Ir", 2.598, 0.659, 10.9], ["Ir", 5.209, 1.315, 10.904], ["Ir", 7.818, 1.978, 10.918], ["Ir", 10.427, 2.638, 10.926], ["Ti", 5.469, 2.62, 17.678], ["Ti", 2.608, 1.72, 17.632], ["Ti", 9.5, 0.773, 17.608], ["Ti", 9.658, 10.258, 17.641], ["Ti", 6.793, 9.361, 17.678], ["Ti", 3.785, 8.419, 17.76], ["Ti", 10.521, 7.459, 17.766], ["Ti", 7.63, 6.513, 17.743], ["Ti", 4.657, 5.471, 17.738], ["Ti", 1.749, 4.521, 17.77], ["Ti", 8.474, 3.562, 17.751], ["N", 3.633, 3.582, 18.057], ["N", 0.752, 2.651, 18.08], ["N", 7.571, 1.717, 18.068], ["N", 4.649, 0.771, 18.062], ["N", 4.692, 10.261, 18.076], ["N", 11.515, 9.325, 18.084], ["N", 8.637, 8.396, 18.065], ["N", 5.643, 7.401, 17.852], ["N", 2.736, 6.449, 17.881], ["N", 9.536, 5.522, 17.877], ["N", 6.626, 4.577, 17.846], ["Ti", 3.682, 3.595, 20.011], ["Ti", 0.762, 2.645, 20.013], ["Ti", 7.544, 1.709, 19.998], ["Ti", 4.653, 0.774, 20.014], ["Ti", 4.726, 10.27, 20.001], ["Ti", 11.507, 9.334, 20.015], ["Ti", 8.583, 8.386, 20.011], ["Ti", 5.669, 7.421, 19.983], ["Ti", 2.752, 6.462, 19.992], ["Ti", 9.518, 5.518, 19.994], ["Ti", 6.598, 4.562, 19.985], ["N", 1.752, 4.564, 19.983], ["N", 8.531, 3.619, 19.982], ["N", 5.623, 2.669, 19.99], ["N", 2.713, 1.712, 20.049], ["N", 9.5, 0.772, 20.063], ["N", 9.555, 10.267, 20.048], ["N", 6.643, 9.309, 20.008], ["N", 3.738, 8.361, 19.99], ["N", 10.515, 7.414, 19.986], ["N", 7.59, 6.47, 19.943], ["N", 4.68, 5.511, 19.946], ["Ti", 1.765, 4.559, 22.127], ["Ti", 8.541, 3.61, 22.134], ["Ti", 5.627, 2.665, 22.158], ["Ti", 2.712, 1.715, 22.2], ["Ti", 9.502, 0.771, 22.203], ["Ti", 9.555, 10.263, 22.199], ["Ti", 6.643, 9.316, 22.185], ["Ti", 3.728, 8.37, 22.146], ["Ti", 10.501, 7.422, 22.132], ["Ti", 7.588, 6.473, 22.11], ["Ti", 4.678, 5.511, 22.117], ["N", 9.521, 5.516, 22.065], ["N", 6.609, 4.567, 22.064], ["N", 3.696, 3.614, 22.123], ["N", 0.786, 2.665, 22.144], ["N", 7.565, 1.72, 22.143], ["N", 4.655, 0.771, 22.153], ["N", 4.704, 10.259, 22.155], ["N", 11.483, 9.313, 22.145], ["N", 8.57, 8.367, 22.13], ["N", 5.659, 7.415, 22.072], ["N", 2.746, 6.464, 22.068], ["Ti", 9.522, 5.517, 24.16], ["Ti", 6.621, 4.574, 24.162], ["Ti", 3.707, 3.623, 24.204], ["Ti", 0.793, 2.679, 24.229], ["Ti", 7.568, 1.731, 24.235], ["Ti", 4.656, 0.779, 24.248], ["Ti", 4.703, 10.252, 24.254], ["Ti", 11.48, 9.303, 24.233], ["Ti", 8.562, 8.354, 24.219], ["Ti", 5.647, 7.408, 24.18], ["Ti", 2.736, 6.461, 24.165], ["N", 7.585, 6.465, 24.21], ["N", 4.678, 5.517, 24.211], ["N", 1.768, 4.568, 24.221], ["N", 8.548, 3.623, 24.22], ["N", 5.638, 2.675, 24.24], ["N", 2.725, 1.721, 24.301], ["N", 9.503, 0.772, 24.299], ["N", 9.545, 10.26, 24.296], ["N", 6.632, 9.309, 24.29], ["N", 3.721, 8.356, 24.234], ["N", 10.497, 7.411, 24.218], ["Ti", 7.566, 6.456, 26.364], ["Ti", 4.68, 5.519, 26.35], ["Ti", 1.791, 4.582, 26.366], ["Ti", 8.571, 3.644, 26.349], ["Ti", 5.651, 2.694, 26.353], ["Ti", 2.735, 1.727, 26.383], ["Ti", 9.507, 0.768, 26.373], ["Ti", 9.541, 10.261, 26.369], ["Ti", 6.622, 9.303, 26.375], ["Ti", 3.707, 8.34, 26.354], ["Ti", 10.473, 7.392, 26.35], ["N", 5.647, 7.414, 26.357], ["N", 2.735, 6.457, 26.315], ["N", 9.521, 5.518, 26.3], ["N", 6.62, 4.577, 26.315], ["N", 3.71, 3.619, 26.372], ["N", 0.803, 2.669, 26.38], ["N", 7.582, 1.722, 26.38], ["N", 4.656, 0.776, 26.419], ["N", 4.703, 10.253, 26.42], ["N", 11.466, 9.308, 26.379], ["N", 8.553, 8.362, 26.375], ["Ti", 5.493, 7.364, 28.694], ["Ti", 2.632, 6.464, 28.732], ["Ti", 9.523, 5.518, 28.756], ["Ti", 6.723, 4.566, 28.723], ["Ti", 3.86, 3.67, 28.679], ["Ti", 0.849, 2.728, 28.605], ["Ti", 7.586, 1.767, 28.597], ["Ti", 4.697, 0.821, 28.624], ["Ti", 4.683, 10.215, 28.623], ["Ti", 11.461, 9.265, 28.596], ["Ti", 8.495, 8.307, 28.614], ["N", 3.657, 8.325, 28.304], ["N", 10.465, 7.396, 28.283], ["N", 7.59, 6.463, 28.292], ["N", 4.674, 5.518, 28.302], ["N", 1.754, 4.571, 28.292], ["N", 8.58, 3.634, 28.281], ["N", 5.704, 2.704, 28.301], ["N", 2.708, 1.709, 28.517], ["N", 9.492, 0.756, 28.485], ["N", 9.558, 10.264, 28.485], ["N", 6.648, 9.32, 28.512], ["Ir", 7.46, 2.648, 31.01], ["Ir", 4.85, 1.984, 30.995], ["Ir", 2.277, 1.368, 30.672], ["Ir", 9.347, 0.669, 30.622], ["Ir", 6.707, 0.001, 30.626], ["Ir", 7.044, 9.729, 30.689], ["Ir", 4.476, 9.103, 30.983], ["Ir", 11.563, 8.433, 31.005], ["Ir", 8.949, 7.762, 31.018], ["Ir", 6.334, 7.132, 31.05], ["Ir", 3.743, 6.539, 31.049], ["Ir", 10.828, 5.868, 31.047], ["Ir", 8.208, 5.181, 31.045], ["Ir", 5.6, 4.522, 31.039], ["Ir", 3.01, 3.951, 31.036], ["Ir", 10.079, 3.321, 31.014], ["Ir", 8.594, 3.663, 33.249], ["Ir", 5.99, 3.007, 33.241], ["Ir", 3.378, 2.362, 33.2], ["Ir", 0.783, 1.699, 33.091], ["Ir", 7.857, 1.033, 33.085], ["Ir", 5.242, 0.377, 33.08], ["Ir", 5.597, 10.192, 33.131], ["Ir", 2.986, 9.548, 33.178], ["Ir", 10.072, 8.893, 33.195], ["Ir", 7.482, 8.236, 33.22], ["Ir", 4.883, 7.582, 33.262], ["Ir", 2.268, 6.932, 33.269], ["Ir", 9.34, 6.272, 33.271], ["Ir", 6.722, 5.616, 33.27], ["Ir", 4.11, 4.977, 33.266], ["Ir", 1.503, 4.322, 33.257], ["Ir", 9.705, 4.75, 35.465], ["Ir", 7.099, 4.094, 35.458], ["Ir", 4.49, 3.437, 35.443], ["Ir", 1.885, 2.786, 35.419], ["Ir", 8.972, 2.134, 35.404], ["Ir", 6.361, 1.485, 35.399], ["Ir", 3.75, 0.839, 35.396], ["Ir", 1.148, 0.202, 35.4], ["Ir", 11.188, 9.991, 35.415], ["Ir", 8.584, 9.344, 35.424], ["Ir", 5.98, 8.693, 35.431], ["Ir", 3.371, 8.042, 35.436], ["Ir", 10.452, 7.387, 35.44], ["Ir", 7.843, 6.726, 35.447], ["Ir", 5.234, 6.063, 35.461], ["Ir", 2.623, 5.407, 35.465]]}, "run_times": ["r²SCAN relaxation of a bulk crystal, in our DFT code, 2 runs (1 to 2 atoms): 6 to 8 s each on 8 vCPUs (AMD EPYC).", "r²SCAN relaxation of the bulk crystals on their common plane lattice, in our DFT code (2 atoms): 186 s on 8 vCPUs (AMD EPYC).", "search for the stack's forms with the learned potentials PET-MAD-XS and PET-MAD, 2 runs (292 atoms): 3,384 to 3,427 s each on 16 vCPUs (AMD EPYC).", "r²SCAN relaxation of the stack, in our DFT code, 6 runs (285 to 292 atoms): 71 to 262 s each on one H200.", "r²SCAN single point of a strained bulk crystal, in our DFT code (1 atoms): 55 s on 16 vCPUs (AMD EPYC).", "r²SCAN single point, in our DFT code, 3 runs (80 to 292 atoms): 123 to 250 s each on one H200.", "r²SCAN relaxation of one of the parted halves, in our DFT code, 2 runs (80 to 212 atoms): 17 to 46 s each on one H200.", "PBEsol relaxation of a bulk crystal, in our DFT code (1 atoms): 5 s on 8 vCPUs (AMD EPYC).", "PBEsol single point, in our DFT code, 3 runs (80 to 292 atoms): 37 to 134 s each on one H200.", "RPBE relaxation of a bulk crystal, in our DFT code (1 atoms): 5 s on 8 vCPUs (AMD EPYC).", "RPBE single point, in our DFT code, 3 runs (80 to 292 atoms): 36 to 137 s each on one H200.", "r²SCAN transmission in our DFT code (452 atoms): 332 s on one H200.", "PBEsol transmission in our DFT code (452 atoms): 265 s on one H200.", "LAK transmission in our DFT code (452 atoms): 329 s on one H200.", "transmission in our DFT code, with no result as it ran out of memory: 48 s on one H200.", "PBEsol+SOC transmission in our DFT code, in which at least one calculation stopped for want of memory, 2 runs: 5 s each on 32 vCPUs (AMD EPYC, Intel Xeon)."]}